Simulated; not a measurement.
{"formula": "CaCuSn2", "space_group": "Cmcm", "property": "optical response and colour of a metal", "method": {"name": "r²SCAN", "program": "dft", "known_error": "In our tests on 21 metals, its reflectance near 633 nm missed the measured one by 4 percentage points in the median, but by 19 to 28 in copper, TiN and AuAl₂, and in an earlier test by 38 in VN."}, "notes": ["The spectrum is that of independent particles, without local fields or spin–orbit coupling. The free electrons' damping isn't calculated, but taken as 0.1 eV. The transitions between bands are smeared by 0.1 eV, and their lifetimes, which would smooth peaks and dips, are left out.", "A reflectance is a flat surface's at normal incidence, and the colour is that of its mirror reflection in daylight. They and ε are means over polarisations. The film is free-standing and has that mean ε, and the sunlight is AM1.5G. The sphere is far smaller than the wavelength, and a value for a range is a mean over photon energy. The dip is the lowest clear local minimum from 390 to 750 nm, and its place is only rough.", "r²SCAN puts the filled d bands of Cu too high, so any transitions from them begin too low, in a true metal by some tenths of an eV.", "The lowest plasmon is taken as the first energy at which ε₁ rises through zero with an ε₂ under 2, or under 5 if that zero is sharp. The strongest peak of energy loss can lie far higher. Over 8 eV ε₁ often grazes zero, so the plasmon can be many eV wide, and another zero could have counted. Its energy hasn't been tested against measurement."], "caution": "The crystal's structure or ground state is in some doubt; see the notes after the results.", "structure": {"cell": {"a": 4.303, "b": 11.79, "c": 7.291}, "sites": [["Ca", "4c", 0, 0.0661, 0.25], ["Cu", "4c", 0, 0.7981, 0.25], ["Sn", "8f", 0, 0.3558, 0.045]], "relaxed_in": "r²SCAN", "starting_structure": "a calculated one from the Alexandria database"}, "values": {"unscreened_plasma_energy_of_free_electrons_eV": 4.65, "least_unscreened_plasma_energy_over_polarisations_eV": 4.25, "polarisation_of_plasmon_and_onset": "along c", "lowest_plasmon_eV": 12.87, "interband_onset_eV": null, "reflectance_percent": {"450 nm": 59, "550 nm": 52, "633 nm": 53, "650 nm": 54}, "permittivity_at_633_nm": {"ε1": 0.25, "ε2": 20}, "dip_in_reflectance": {"wavelength_nm": 530, "reflectance_percent": 52}, "interband_ε2": {"0.5 eV": 34, "0.75 eV": 36, "1 eV": 36, "1.25 eV": 28, "1.5 eV": 23, "2 eV": 19, "3 eV": 18, "5 eV": 6.1}, "colour_CIELAB": {"L*": 78, "a*": 3, "b*": -6, "C*": 6}, "sunlight_absorbed_by_an_opaque_piece_percent": 41, "daylight_through_a_10_nm_film_percent": 23, "width_of_hyperbolic_range_eV": 0.0, "absorption_of_a_small_sphere_in_water_um2_per_um3": {"400 to 700 nm": 12, "700 to 1350 nm": 5.5}, "mean_interband_ε2_from_800_to_2500_nm": 32}, "ground_state": {"method": "r²SCAN", "program": "dft", "energy_above_hull_meV_per_atom": 78, "magnetic_order": "none"}, "notes_on_the_results": {"notes": ["The free electrons' plasma energy is 4.65 eV (4.3 along a, 4.4 along b and 5.3 along c). The plasmon is given for light polarised along c, where the crystal conducts best. That polarisation's ε₁ first rises through zero at 2.18 eV, but with an ε₂ of 17 that is too damped to count as a plasmon. The lowest zero that is sharp, or has little loss, is the plasmon at 12.87 eV.", "Up to 8 eV, the mean ε₂ of the transitions between bands has a local peak of 23 at 2.6 eV. For light polarised along c, the ε₂ of the transitions between bands is already over 1 at 0.3 eV, the lowest energy that is looked at, so no onset is given. A clear window, in which it stays under 1 just above the plasmon, is looked for only where the plasmon lies under 5 eV.", "At 633 nm, by axis, ε is 7.5 + 16i along a, −4.2 + 23i along b and −2.5 + 19i along c. Depending on the polarisation, it reflects 45% along a, 60% along b and 56% along c, a contrast of 14 points by the unrounded values.", "The absorption of a small sphere of it in water has no strong, clear peak between 0.5 and 5 eV, but rises to 84 μm² per μm³ by 5 eV. The sphere's plasmon needs ε₁ near −3.5 and a small ε₂.", "From 1.53 eV to 2.66 eV, ε₁ is negative for one polarisation and positive for another, and that is the widest of several such stretches. But to count as hyperbolic it has to be larger in size than ε₂ in both, and no such range is 0.05 eV wide. Within that stretch it comes nearest at 2.16 eV, where ε is 9.2 + 18i along a, −4.7 + 20i along b and −0.32 + 17i along c.", "The remaining notes are on the crystal's structure and ground state.", "Another structure of this formula, one built by analogy with a form of SrCuSn₂, in space group Cmcm too but with its atoms arranged differently, lies 59 meV per atom below the crystal."]}, "run_times": {"this_property": ["r²SCAN single point with independent-particle optics (8 atoms, 320 k-points, 80-point k-mesh for the optics, 121 bands, k·p interpolation between the k-points): 97 s on 4 vCPUs (Intel Xeon)."]}}